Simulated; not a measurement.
{"formula": "Ba5P2O2", "space_group": "Ima2", "property": "large polarons", "method": {"name": "r²SCAN+rVV10, by Fröhlich's model and Feynman's solution of it, from the band masses, the Born charges and the vibrations at Γ, with the response to a field in r²SCAN", "program": "dft", "known_error": "In our tests on six simple semiconductors and halides, the electrons' coupling lay within 20% of the value that follows from measurements in five (listed by Devreese, arXiv:cond-mat/0004497) and was half of it in CuCl (whose measured phonon we took from memory), and holes, edges of d or f bands and compounds of Pb, Bi or Po weren't tested."}, "notes": ["Masses are in electron masses, at the polar phonons' energy from each band edge, and α is the Fröhlich coupling. The model leaves out short-range forces, which can trap a carrier whatever its α.", "Here k is in the reciprocal vectors of the cell that is given.", "The remaining notes are on the crystal's structure and ground state.", "The gap in r²SCAN+rVV10 is typically 20 to 30% too narrow, by our tests."], "caution": "Some of these results are doubtful; see the notes after them.", "values": {"electron_frohlich_coupling": 1.46, "electron_polaron_binding_meV": 46, "electron_polaron_mass_m_e": 0.49, "hole_frohlich_coupling": null, "hole_polaron_binding_meV": null, "hole_polaron_mass_m_e": null, "mean_longitudinal_polar_phonon_meV": 31}, "structure": {"cell": {"a": 20.496, "b": 7.504, "c": 7.192}, "sites": [["Ba", "4b", 0.25, 0.1206, 0], ["Ba", "8c", 0.0138, 0.2443, 0.1445], ["Ba", "8c", 0.1409, 0.5624, 0.9267], ["P", "8c", 0.1085, 0.5199, 0.3866], ["O", "4a", 0, 0, 0.4008], ["O", "4b", 0.25, 0.0676, 0.3553]], "relaxed_in": "r²SCAN+rVV10", "starting_structure": "a calculated one from the Alexandria database"}, "ground_state": {"method": "r²SCAN+rVV10", "program": "dft", "energy_above_hull_meV_per_atom": 20, "magnetic_order": "none"}, "notes_on_the_results": {"notes": ["ε∞ is 6.26 and ε₀ is 20.1, and 1/ε∞ − 1/ε₀, as a mean over directions, is 0.110. The longitudinal polar modes that screen most lie between 20 and 47 meV.", "Electrons, at Γ: the conductivity mass is 0.37, and α uses ⟨√m⟩² = 0.38. Summed over the polar modes, α is 1.46, and with a mean phonon of 31 meV the length √(ħ/2mω) is 17.9 Å. The polaron is bound by 46.4 meV, and its mass is 0.49.", "Holes, at a point near k = (0, 0.17, 0.17): the conductivity mass is 1.4, and α uses ⟨√m⟩² = 1.8. Summed over the polar modes, α is 3.09, and with a mean phonon of 32 meV the length √(ħ/2mω) is 8.3 Å. The polaron is bound by 102 meV, and its mass is 4.2. With the band's anisotropy, the coupling is taken to add to the polaron's mass as α = 4.34 would in a round band. By direction and band, the masses run from about 0.73 to 7.4 or more, so one mass stands for them only roughly. None of these numbers for the holes counts as a value, since in r²SCAN+rVV10 another valley at a point near k = (1, 0.11, 0), or a flat stretch of the band, lies within 0.05 eV of their edge, and the model leaves that out.", "The lowest vibration at Γ, at 10 cm⁻¹, is too near zero to tell whether the crystal would distort.", "With so narrow a calculated gap, ε∞ and a light band's mass can be far off, and the polarons' values with them."]}, "run_times": {"this_property": ["r²SCAN+rVV10 finite-difference Γ-point phonons with their ground state (18 atoms, 48 k-points): 3.9 min on 16 vCPUs (AMD EPYC).", "r²SCAN DFPT permittivity and Born charges with their ground state (18 atoms, 48 k-points, further k-points of its own for the field's response): 54 s on 16 vCPUs (AMD EPYC).", "r²SCAN+rVV10 single point with band energies, 3 runs (18 atoms, 24 k-points): from 10 s (bands at 10 k-points) to 44 s (bands at 203 k-points) on 16 vCPUs (AMD EPYC), summing to 77 s.", "Together these used 97 vCPU-minutes."]}}